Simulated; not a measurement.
{"series": "Loss of H from SiHₙI₄₋ₙ as a radical, in the gas", "what_changes": "the number of H ligands, n", "about": "These values are gathered from the members' own records, and the series may have further members that aren't given here. A pair of members is compared in the methods that have both. The methods disagree on it if two put it in opposite orders, each by more than any stated margin, and it's otherwise too close to tell if one is within that margin. Signs are counted likewise. A percentage is null where the mean size is within the margin. Agreement between methods doesn't show that they're right.", "quantities": [{"quantity": "the reaction's enthalpy at 298 K, in kJ/mol", "methods_and_checks": ["Single points, in Gaussian bases, on PBE0-D3(BJ) structures, with shared vibrational and spin–orbit terms. CCSD(T) is in a triple-zeta basis, with MP2's correction to quadruple zeta. A member may never have been made. The check that follows covers only the members that are marked as within it. On 36 measured main-group bond enthalpies (nearly all to H, halogens or alkyls, and none of them to Ga or In), ωB97M-V is off by a mean of 10 kJ/mol (3.1%), and passes the marks that were set beforehand."], "members": [{"member": "SiH2I2", "note": "It's within the check.", "ωB97M-V": 365.2, "PBE0-D3(BJ)": 342.2, "r²SCAN-D4": 341.9, "ωB97M(2)": 365.7, "CCSD(T)": 364.1}, {"member": "SiH3I", "note": "It's within the check.", "ωB97M-V": 377.5, "PBE0-D3(BJ)": 355.2, "r²SCAN-D4": 355.5, "ωB97M(2)": 377.7, "CCSD(T)": 375.5}, {"member": "SiH4", "note": "It's within the check.", "ωB97M-V": 386.8, "PBE0-D3(BJ)": 365.3, "r²SCAN-D4": 366.0, "ωB97M(2)": 386.2, "CCSD(T)": 383.6}], "agreement": {"margin": 4.0, "all methods": {"on_each_member's_sign": {"agree": 3, "disagree": 0}, "on_each_pair's_order": {"agree": 3, "disagree": 0}}, "PBE0-D3(BJ) against ωB97M-V": {"on_each_member's_sign": {"agree": 3, "disagree": 0}, "on_each_pair's_order": {"agree": 3, "disagree": 0}, "mean_difference": -22.3, "mean_absolute_difference_as_percent_of_the_mean_size": 5.9, "mean_absolute_difference_in_changes_between_members_as_percent_of_their_mean_size": 6.9}, "r²SCAN-D4 against ωB97M-V": {"on_each_member's_sign": {"agree": 3, "disagree": 0}, "on_each_pair's_order": {"agree": 3, "disagree": 0}, "mean_difference": -22.0, "mean_absolute_difference_as_percent_of_the_mean_size": 5.9, "mean_absolute_difference_in_changes_between_members_as_percent_of_their_mean_size": 11.6}, "ωB97M(2) against ωB97M-V": {"on_each_member's_sign": {"agree": 3, "disagree": 0}, "on_each_pair's_order": {"agree": 3, "disagree": 0}, "mean_difference": 0.0333, "mean_absolute_difference_as_percent_of_the_mean_size": 0.1, "mean_absolute_difference_in_changes_between_members_as_percent_of_their_mean_size": 5.1}, "CCSD(T) against ωB97M-V": {"on_each_member's_sign": {"agree": 3, "disagree": 0}, "on_each_pair's_order": {"agree": 3, "disagree": 0}, "mean_difference": -2.1, "mean_absolute_difference_as_percent_of_the_mean_size": 0.6, "mean_absolute_difference_in_changes_between_members_as_percent_of_their_mean_size": 9.7}}}, {"quantity": "the length of the bond that breaks, in Å", "methods_and_checks": ["Relaxed in PBE0-D3(BJ), in the DFT code. On 33 measured gas-phase bond lengths, PBE0-D3(BJ) is off by a mean of 0.009 Å (0.5%), and passes the marks that were set beforehand."], "members": [{"member": "SiH2I2", "PBE0-D3(BJ)": 1.477}, {"member": "SiH3I", "PBE0-D3(BJ)": 1.48}, {"member": "SiH4", "PBE0-D3(BJ)": 1.484}]}]}